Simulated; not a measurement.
{"formula": "ZnHfF6", "space_group": "Fm-3m", "property": "Seebeck coefficient against doping and temperature", "of": {"carriers": "holes"}, "method": {"name": "Boltzmann equation at a constant relaxation time, on r²SCAN's bands with spin–orbit coupling", "program": "The DFT code and BoltzTraP2 26.3.1", "known_error": "In our only tests with gaps over 1 eV in r²SCAN, on three oxides and TiCoSb, whose gaps reach 2.2 eV, it fell short of all 14 measured coefficients, typically by a third."}, "notes": ["BoltzTraP2 interpolated the bands from 97 k-points that symmetry leaves distinct, and misses further points near the edges by about 1 meV.", "Each mass is that of one parabolic band with as many holes and the same conductivity or Seebeck coefficient.", "While one sign of carrier conducts, the coefficient depends on how the relaxation time changes with energy, and not on its length. The second set of values has scattering in proportion to the density of states, which in doped crystals missed measurements by more, nearly always falling short, and sometimes had the wrong sign.", "Doping only moves the Fermi level in the static crystal's bands, which is crude at 10²¹ per cm³. Phonon drag and polarons are left out, and whether the crystal can be so doped or so heated isn't calculated.", "The remaining notes are on the crystal's structure and ground state.", "The gap of a halide in r²SCAN is typically 25 to 35% too narrow, by our tests."], "caution": "Some of these results are doubtful; see the notes after them.", "values": {"net_doping_per_cm3": [1e+18, 1e+19, 1e+20, 1e+21], "seebeck_coefficient_microvolt_per_K": {"300 K": [752, 553, 357, 170], "600 K": [820, 622, 424, 226], "900 K": [851, 652, 454, 255]}, "seebeck_coefficient_with_scattering_by_density_of_states_microvolt_per_K": {"300 K": [660, 462, 274, 135], "600 K": [786, 588, 391, 206], "900 K": [837, 638, 441, 247]}, "conductivity_over_relaxation_time_1e18_per_ohm_m_s": {"300 K": [0.017, 0.17, 1.7, 16], "600 K": [0.015, 0.15, 1.5, 15], "900 K": [0.014, 0.14, 1.4, 14]}, "fermi_level_below_the_valence_band_top_eV": {"300 K": [-0.15, -0.09, -0.03, 0.04], "600 K": [-0.37, -0.25, -0.13, 0.0], "900 K": [-0.6, -0.42, -0.24, -0.05]}, "conductivity_mass_in_electron_masses": {"300 K": [1.7, 1.7, 1.7, 1.7], "600 K": [1.8, 1.8, 1.8, 1.9], "900 K": [2.0, 2.0, 2.0, 2.1]}, "seebeck_mass_in_electron_masses": {"300 K": [7.4, 7.4, 7.4, 7.3], "600 K": [6.3, 6.3, 6.3, 6.0], "900 K": [5.3, 5.3, 5.3, 5.1]}, "highest_power_factor_over_relaxation_time_1e10_W_per_m_K2_s": {"300 K": 47, "600 K": 77, "900 K": 89}, "doping_at_that_power_factor_per_cm3": {"300 K": 1e+21, "600 K": 1e+21, "900 K": 1e+21}, "seebeck_coefficient_at_that_power_factor_microvolt_per_K": {"300 K": 170, "600 K": 226, "900 K": 255}, "gap_of_these_bands_eV": 6.83}, "structure": {"cell": {"a": 8.029}, "sites": [["Zn", "4a", 0, 0, 0], ["Hf", "4b", 0.5, 0.5, 0.5], ["F", "24e", 0.251, 0, 0]], "relaxed_in": "r²SCAN", "starting_structure": "a calculated one from the Open Quantum Materials Database"}, "ground_state": {"method": "r²SCAN", "program": "dft", "energy_above_hull_meV_per_atom": 14, "magnetic_order": "none"}, "notes_on_the_results": {"notes": ["The bands have a gap of 6.83 eV, against a gap of 6.89 eV without spin–orbit coupling.", "Within 0.3 eV of their top, the valence bands have maxima at L (4 valleys) and at L (4 valleys, 0.09 eV lower). Valleys with a barrier of under 15 meV between them count as one.", "The highest power factor is sought among the dopings of 10¹⁷ to 10²¹ per cm³ that give the coefficient the carriers' own sign, and leave the Fermi level within 0.5 eV of the gap. At 300, 600 and 900 K it is still rising at one of those limits."]}, "run_times": {"this_property": ["r²SCAN+SOC single point with band energies, 2 runs (8 atoms, 4×4×4 k-mesh): 4 s (bands at 7 k-points) and 12 s (bands at 20 k-points) on 4 vCPUs (AMD EPYC).", "r²SCAN+SOC single point with band energies (8 atoms, 4×4×4 k-mesh, bands at 110 k-points): 13 s on 16 vCPUs (AMD EPYC).", "BoltzTraP2, band interpolation and Boltzmann transport (8 atoms, 9 bands, 97 irreducible k-points): 6 s on 4 vCPUs (Intel Xeon).", "BoltzTraP2, band interpolation and search for valleys (8 atoms, 9 bands, 97 irreducible k-points): 2 s on 4 vCPUs (Intel Xeon).", "Together these used 5.1 vCPU-minutes."]}}